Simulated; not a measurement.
{"formula": "BaAg2GeSe4", "space_group": "I222", "property": "large polarons", "method": {"name": "r²SCAN+rVV10, by Fröhlich's model and Feynman's solution of it, from the band masses, the Born charges and the vibrations at Γ, with the response to a field in r²SCAN", "program": "dft", "known_error": "In our tests on six simple semiconductors and halides, the electrons' coupling lay within 20% of the value that follows from measurements in five (listed by Devreese, arXiv:cond-mat/0004497) and was half of it in CuCl (whose measured phonon we took from memory), and holes, edges of d or f bands and compounds of Pb, Bi or Po weren't tested."}, "notes": ["Spin–orbit coupling is left out. Where the edge is made of the p, d or f levels of Se, it can change a mass severalfold, and the other values change with the mass.", "Masses are in electron masses, at the polar phonons' energy from each band edge, and α is the Fröhlich coupling. The model leaves out short-range forces, which can trap a carrier whatever its α.", "Here k is in the reciprocal vectors of the cell that is given.", "The remaining notes are on the crystal's structure and ground state.", "r²SCAN+rVV10 puts Cu's and Ag's filled d levels too high, so such a compound's gap is typically 0.6 to 1.1 eV too narrow, and can close."], "caution": "Some of these results are doubtful; see the notes after them.", "values": {"electron_frohlich_coupling": 1.13, "electron_polaron_binding_meV": 19, "electron_polaron_mass_m_e": 0.52, "hole_frohlich_coupling": 1.05, "hole_polaron_binding_meV": 18, "hole_polaron_mass_m_e": 0.44, "mean_longitudinal_polar_phonon_meV": 16}, "structure": {"cell": {"a": 7.05, "b": 7.276, "c": 8.221}, "sites": [["Ag", "4i", 0, 0, 0.3148], ["Ba", "2b", 0.5, 0, 0], ["Ge", "2d", 0, 0.5, 0], ["Se", "8k", 0.1927, 0.3081, 0.8377]], "relaxed_in": "r²SCAN+rVV10", "starting_structure": "a measured one from the Crystallography Open Database"}, "ground_state": {"method": "r²SCAN+rVV10", "program": "dft", "energy_above_hull_meV_per_atom": 0, "magnetic_order": "none"}, "notes_on_the_results": {"notes": ["ε∞ is 7.12 and ε₀ is 12.2, and 1/ε∞ − 1/ε₀, as a mean over directions, is 0.0581. The longitudinal polar modes that screen most lie between 9 and 36 meV. One mean stands for them only roughly.", "Electrons, at the zone-boundary point k = (0, 0, 1): the conductivity mass is 0.42, and α uses ⟨√m⟩² = 0.42. Summed over the polar modes, α is 1.13, and with a mean phonon of 16 meV the length √(ħ/2mω) is 23.4 Å. The polaron is bound by 18.9 meV, and its mass is 0.52. Another valley at Γ, 0.09 eV further from the gap, is left out.", "Holes, at the zone-boundary point k = (0, 0, 1): the conductivity mass is 0.36, and α uses ⟨√m⟩² = 0.37. Summed over the polar modes, α is 1.05, and with a mean phonon of 17 meV the length √(ħ/2mω) is 25.1 Å. The polaron is bound by 17.6 meV, and its mass is 0.44.", "With so narrow a calculated gap, ε∞ and a light band's mass can be far off, and the polarons' values with them."]}, "run_times": {"this_property": ["r²SCAN+rVV10 finite-difference Γ-point phonons with their ground state (8 atoms, 192 k-points): 1.7 min on 16 vCPUs (AMD EPYC).", "r²SCAN DFPT permittivity and Born charges with their ground state (8 atoms, 192 k-points, further k-points of its own for the field's response): 75 s on 16 vCPUs (AMD EPYC).", "r²SCAN+rVV10 single point with band energies, 4 runs (8 atoms, 108 k-points): from 12 s (bands at 4 k-points) to 25 s (bands at 56 k-points) on 4 vCPUs (AMD EPYC), summing to 64 s.", "Together these used 51 vCPU-minutes."]}}